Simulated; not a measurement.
{"formula": "AlOCl", "space_group": "Pmmn", "property": "relaxed structure and ground state", "method": {"name": "rVV10", "program": "VASP 6.6.1", "in_general": "The crystal is relaxed with density functional theory in VASP, a plane-wave PAW code, using rVV10, a nonlocal van der Waals functional, with spin. DFT starts from a learned potential's guess (PET-MAD or PET-OMat) where that lies near the starting structure, and from the starting structure too where the guess goes far. A few collinear magnetic orders are tried wherever a moment survives, and the relaxation keeps the starting symmetry unless such an order lowers it. All this is at 0 K, for perfectly ordered crystals, without zero-point energy, spin–orbit coupling or a Hubbard U. VASP gives the energies, forces and stresses, and our own optimiser moves the atoms and the cell, with the stress corrected for the finite cutoff."}, "values": {"volume_Å3_per_atom": 15.09, "density_g_per_cm3": 2.88, "formation_energy_eV_per_atom": -2.541, "band_gap_eV": 5.34, "least_direct_gap_eV": 5.59, "magnetic_order": "none"}, "structure": {"origin_choice": 2, "cell": {"a": 3.192, "b": 3.644, "c": 7.784}, "sites": [["Al", "2a", 0.25, 0.25, 0.1086], ["O", "2b", 0.25, 0.75, 0.05], ["Cl", "2b", 0.25, 0.75, 0.6747]], "relaxed_in": "rVV10", "starting_structure": "a calculated one from the Materials Project", "before_relaxation": {"space_group": "Pmmn", "origin_choice": 2, "cell": {"a": 3.141, "b": 3.619, "c": 7.926}, "sites": [["Al", "2a", 0.25, 0.25, 0.1036], ["O", "2b", 0.25, 0.75, 0.0486], ["Cl", "2b", 0.25, 0.75, 0.6856]]}}, "notes_on_the_results": {"notes": ["Relaxed AlOCl: space group Pmmn, 6 atoms in the primitive cell, 15.09 Å³ per atom, 2.88 g/cm³", "Neighbours: Al has 4 O (2 at 1.88 and 2 at 2.02 Å) and 2 Cl at 2.32 Å [AlO₄Cl₂ octahedron, angles 81 to 105°]. O has 4 Al (2 at 1.88 and 2 at 2.02 Å). Cl has 2 Al at 2.32 Å (87° apart). The shortest Al–Al distance is 2.95 Å.", "The strongest bonds, judged by their lengths, form layers, and the shortest contact between those is Cl–Cl at 3.64 Å.", "Formation energy: −2.541 eV per atom, from fcc Al (space group Fm-3m), O₂ molecules and Cl₂ molecules.", "Magnetism: no moments survive from a start with parallel spins.", "Band gap (rVV10): 5.34 eV, indirect, from a point near k = (0.41, 0, 0.5) to Γ. The least direct gap is 5.59 eV, at Γ. Here k is in the reciprocal axes of the conventional cell."]}, "run_times": {"this_calculation": ["VASP, rVV10 single point (6 atoms, 60 k-points, spin-polarised, light settings): 15 s on 16 vCPUs (AMD EPYC).", "The learned potential PET-OMat, finite-difference Hessian to precondition DFT's relaxation, 2 runs (6 atoms): 15 s each on 4 vCPUs (AMD EPYC).", "VASP, rVV10 relaxation, 2 runs (6 atoms): 68 s (210 k-points, 3 steps) and 76 s (60 k-points, 5 steps) on 16 vCPUs (AMD EPYC).", "VASP, rVV10 single point with band energies (6 atoms, 100 k-points, bands at 147 k-points): 41 s on 16 vCPUs (AMD EPYC).", "Together these used 55 vCPU-minutes."]}}